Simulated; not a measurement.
{"formula": "C30H39N3O7", "space_group": "P1", "property": "electric field gradients and quadrupole couplings", "method": {"name": "r²SCAN+rVV10", "program": "dft", "known_error": "In our tests on 74 crystals, 83 quadrupole couplings of various elements lay typically 10% from the measured ones, and within 25% four times in five, though small ones can be far off."}, "notes": ["The gradients are for atoms at rest. Vzz is the tensor's principal value of largest size. A coupling is the size of eQVzz/h, for the isotope's tabulated quadrupole moment Q (Stone, IAEA, INDC(NDS)-0833, 2021). A site's number counts its element's sites in the structure's order.", "Our tests had no ²H, and no ¹⁴N in a molecule. Where water or a CH₃, NH₃ or NH₄ group turns, a measured coupling is an average, and can be far smaller.", "The remaining notes are on the crystal's structure and ground state.", "In a crystal of molecules, the gap in r²SCAN+rVV10 was typically 35 to 45% narrower than by G₀W₀ in our tests."], "caution": "Some of these results are doubtful; see the notes after them.", "structure": {"cell": {"a": 6.19, "b": 9.501, "c": 13.078, "alpha": 108.15, "beta": 93.72, "gamma": 105.88}, "sites": [["C", "1a", 0, 0, 0], ["C", "1a", -0.0022, 0.2101, 0.4821], ["C", "1a", 0.0116, 0.1353, 0.1051], ["C", "1a", 0.0273, 0.1759, 0.2974], ["C", "1a", 0.0619, 0.6381, 0.6927], ["C", "1a", 0.1133, 0.0618, 0.9157], ["C", "1a", 0.1123, 0.6107, 0.7886], ["C", "1a", 0.1392, 0.6395, 0.5063], ["C", "1a", 0.1967, 0.6154, 0.6116], ["C", "1a", 0.2974, 0.5596, 0.8048], ["C", "1a", 0.3548, 0.9486, 0.2828], ["C", "1a", 0.385, 0.5665, 0.6289], ["C", "1a", 0.4343, 0.5385, 0.7245], ["C", "1a", 0.5011, 0.59, 0.2624], ["C", "1a", 0.5065, 0.7394, 0.2411], ["C", "1a", 0.5122, 0.1394, 0.6403], ["C", "1a", 0.5418, 0.0187, 0.6727], ["C", "1a", 0.581, 0.6212, 0.3822], ["C", "1a", 0.6239, 0.4665, 0.096], ["C", "1a", 0.6599, 0.2004, 0.5781], ["C", "1a", 0.7264, 0.3597, 0.9113], ["C", "1a", 0.7206, 0.9603, 0.6437], ["C", "1a", 0.7594, 0.8902, 0.9506], ["C", "1a", 0.8211, 0.4454, 0.0324], ["C", "1a", 0.8336, 0.644, 0.3907], ["C", "1a", 0.8393, 0.1423, 0.5482], ["C", "1a", 0.8531, 0.2272, 0.0873], ["C", "1a", 0.8529, 0.5279, 0.2825], ["C", "1a", 0.869, 0.0223, 0.5821], ["C", "1a", 0.9781, 0.6103, 0.0518], ["H", "1a", 0.0155, 0.5645, 0.2564], ["H", "1a", 0.0164, 0.125, 0.8851], ["H", "1a", 0.0336, 0.6761, 0.1385], ["H", "1a", 0.0047, 0.6286, 0.8504], ["H", "1a", 0.123, 0.3886, 0.063], ["H", "1a", 0.1025, 0.9352, 0.0254], ["H", "1a", 0.1283, 0.6047, 1.0132], ["H", "1a", 0.121, 0.9644, 0.846], ["H", "1a", 0.1735, 0.2171, 0.5071], ["H", "1a", 0.1876, 0.2121, 0.1291], ["H", "1a", 0.1876, 0.5573, 0.4398], ["H", "1a", 0.2171, 0.9754, 0.3242], ["H", "1a", 0.2325, 0.7586, 0.5105], ["H", "1a", 0.2861, 0.1395, 0.9502], ["H", "1a", 0.3359, 0.5365, 0.8791], ["H", "1a", 0.3278, 0.5095, 0.2359], ["H", "1a", 0.3206, 0.9352, 0.1969], ["H", "1a", 0.3764, 0.1877, 0.6652], ["H", "1a", 0.4274, 0.9709, 0.7215], ["H", "1a", 0.4919, 0.5478, 0.5667], ["H", "1a", 0.5172, 0.038, 0.3211], ["H", "1a", 0.5017, 0.5163, 0.4005], ["H", "1a", 0.5798, 0.4989, 0.7358], ["H", "1a", 0.5419, 0.7199, 0.4371], ["H", "1a", 0.6174, 0.2421, 0.8984], ["H", "1a", 0.6258, 0.4197, 0.8802], ["H", "1a", 0.6387, 0.2955, 0.5532], ["H", "1a", 0.6544, 0.9489, 0.9202], ["H", "1a", 0.671, 0.8432, 0.008], ["H", "1a", 0.7445, 0.867, 0.6695], ["H", "1a", 0.7665, 0.7921, 0.8813], ["H", "1a", 0.8673, 0.3524, 0.8659], ["H", "1a", 0.829, 0.4136, 0.2906], ["H", "1a", 0.8171, 0.983, 0.1803], ["H", "1a", 0.8862, 0.6726, 0.0179], ["H", "1a", 0.9304, 0.7631, 0.3966], ["H", "1a", 0.9144, 0.6748, 0.6796], ["H", "1a", 1.0102, 0.978, 0.5608], ["H", "1a", 0.9932, 0.3265, 0.4894], ["O", "1a", 0.1694, 0.3048, 0.3266], ["O", "1a", 0.3607, 0.803, 0.2939], ["O", "1a", 0.4391, 0.4539, 0.0461], ["O", "1a", 0.648, 0.1823, 0.0901], ["O", "1a", 0.6277, 0.7947, 0.1855], ["O", "1a", 0.9016, 0.6149, 0.4851], ["O", "1a", 0.9265, 0.111, 0.3685], ["N", "1a", 0.6642, 0.5227, 0.2063], ["N", "1a", 0.9543, 0.3604, 0.0698], ["N", "1a", 0.9534, 0.0788, 0.1938]], "relaxed_in": "r²SCAN+rVV10", "starting_structure": "a measured one from the Crystallography Open Database"}, "values": {"sites": {"C1": {"Vzz_1e21_V_per_m2": 0.9, "asymmetry": 0.48}, "C2": {"Vzz_1e21_V_per_m2": 4.65, "asymmetry": 0.21}, "C3": {"Vzz_1e21_V_per_m2": 2.74, "asymmetry": 0.41}, "C4": {"Vzz_1e21_V_per_m2": -2.46, "asymmetry": 0.76}, "C5": {"Vzz_1e21_V_per_m2": 2.81, "asymmetry": 0.11}, "C6": {"Vzz_1e21_V_per_m2": 0.72, "asymmetry": 0.71}, "C7": {"Vzz_1e21_V_per_m2": 3.02, "asymmetry": 0.14}, "C8": {"Vzz_1e21_V_per_m2": 3.74, "asymmetry": 0.21}, "C9": {"Vzz_1e21_V_per_m2": 2.73, "asymmetry": 0.4}, "C10": {"Vzz_1e21_V_per_m2": 2.99, "asymmetry": 0.08}, "C11": {"Vzz_1e21_V_per_m2": 5.25, "asymmetry": 0.04}, "C12": {"Vzz_1e21_V_per_m2": 2.72, "asymmetry": 0.15}, "C13": {"Vzz_1e21_V_per_m2": 2.94, "asymmetry": 0.18}, "C14": {"Vzz_1e21_V_per_m2": 2.47, "asymmetry": 0.56}, "C15": {"Vzz_1e21_V_per_m2": -3.64, "asymmetry": 0.98}, "C16": {"Vzz_1e21_V_per_m2": 2.97, "asymmetry": 0.13}, "C17": {"Vzz_1e21_V_per_m2": 3.03, "asymmetry": 0.13}, "C18": {"Vzz_1e21_V_per_m2": 1.16, "asymmetry": 0.73}, "C19": {"Vzz_1e21_V_per_m2": 3.46, "asymmetry": 0.53}, "C20": {"Vzz_1e21_V_per_m2": 2.92, "asymmetry": 0.21}, "C21": {"Vzz_1e21_V_per_m2": 0.92, "asymmetry": 0.1}, "C22": {"Vzz_1e21_V_per_m2": 3.02, "asymmetry": 0.11}, "C23": {"Vzz_1e21_V_per_m2": 0.56, "asymmetry": 0.26}, "C24": {"Vzz_1e21_V_per_m2": 2.33, "asymmetry": 0.35}, "C25": {"Vzz_1e21_V_per_m2": 3.29, "asymmetry": 0.27}, "C26": {"Vzz_1e21_V_per_m2": 2.58, "asymmetry": 0.41}, "C27": {"Vzz_1e21_V_per_m2": 3.56, "asymmetry": 0.48}, "C28": {"Vzz_1e21_V_per_m2": 3.24, "asymmetry": 0.22}, "C29": {"Vzz_1e21_V_per_m2": 2.87, "asymmetry": 0.23}, "C30": {"Vzz_1e21_V_per_m2": 1.08, "asymmetry": 0.06}, "H1": {"Vzz_1e21_V_per_m2": 2.81, "asymmetry": 0.06, "isotope": "2H", "quadrupole_coupling_size_MHz": 0.194, "highest_NQR_line_MHz": 0.149}, "H2": {"Vzz_1e21_V_per_m2": 2.78, "asymmetry": 0.03, "isotope": "2H", "quadrupole_coupling_size_MHz": 0.192, "highest_NQR_line_MHz": 0.146}, "H3": {"Vzz_1e21_V_per_m2": 2.83, "asymmetry": 0.05, "isotope": "2H", "quadrupole_coupling_size_MHz": 0.196, "highest_NQR_line_MHz": 0.149}, "H4": {"Vzz_1e21_V_per_m2": 2.92, "asymmetry": 0.06, "isotope": "2H", "quadrupole_coupling_size_MHz": 0.202, "highest_NQR_line_MHz": 0.154}, "H5": {"Vzz_1e21_V_per_m2": 3.05, "asymmetry": 0.21, "isotope": "2H", "quadrupole_coupling_size_MHz": 0.211, "highest_NQR_line_MHz": 0.169}, "H6": {"Vzz_1e21_V_per_m2": 2.67, "asymmetry": 0.02, "isotope": "2H", "quadrupole_coupling_size_MHz": 0.185, "highest_NQR_line_MHz": 0.139}, "H7": {"Vzz_1e21_V_per_m2": 2.77, "asymmetry": 0.03, "isotope": "2H", "quadrupole_coupling_size_MHz": 0.191, "highest_NQR_line_MHz": 0.145}, "H8": {"Vzz_1e21_V_per_m2": 2.81, "asymmetry": 0.03, "isotope": "2H", "quadrupole_coupling_size_MHz": 0.194, "highest_NQR_line_MHz": 0.147}, "H9": {"Vzz_1e21_V_per_m2": 2.69, "asymmetry": 0.07, "isotope": "2H", "quadrupole_coupling_size_MHz": 0.186, "highest_NQR_line_MHz": 0.143}, "H10": {"Vzz_1e21_V_per_m2": 2.6, "asymmetry": 0.07, "isotope": "2H", "quadrupole_coupling_size_MHz": 0.18, "highest_NQR_line_MHz": 0.138}, "H11": {"Vzz_1e21_V_per_m2": 2.58, "asymmetry": 0.09, "isotope": "2H", "quadrupole_coupling_size_MHz": 0.178, "highest_NQR_line_MHz": 0.137}, "H12": {"Vzz_1e21_V_per_m2": 2.79, "asymmetry": 0.11, "isotope": "2H", "quadrupole_coupling_size_MHz": 0.193, "highest_NQR_line_MHz": 0.15}, "H13": {"Vzz_1e21_V_per_m2": 2.55, "asymmetry": 0.08, "isotope": "2H", "quadrupole_coupling_size_MHz": 0.176, "highest_NQR_line_MHz": 0.136}, "H14": {"Vzz_1e21_V_per_m2": 2.76, "asymmetry": 0.04, "isotope": "2H", "quadrupole_coupling_size_MHz": 0.19, "highest_NQR_line_MHz": 0.145}, "H15": {"Vzz_1e21_V_per_m2": 2.79, "asymmetry": 0.08, "isotope": "2H", "quadrupole_coupling_size_MHz": 0.193, "highest_NQR_line_MHz": 0.148}, "H16": {"Vzz_1e21_V_per_m2": 2.66, "asymmetry": 0.06, "isotope": "2H", "quadrupole_coupling_size_MHz": 0.184, "highest_NQR_line_MHz": 0.141}, "H17": {"Vzz_1e21_V_per_m2": 2.75, "asymmetry": 0.1, "isotope": "2H", "quadrupole_coupling_size_MHz": 0.19, "highest_NQR_line_MHz": 0.147}, "H18": {"Vzz_1e21_V_per_m2": 2.86, "asymmetry": 0.06, "isotope": "2H", "quadrupole_coupling_size_MHz": 0.198, "highest_NQR_line_MHz": 0.151}, "H19": {"Vzz_1e21_V_per_m2": 2.87, "asymmetry": 0.06, "isotope": "2H", "quadrupole_coupling_size_MHz": 0.198, "highest_NQR_line_MHz": 0.151}, "H20": {"Vzz_1e21_V_per_m2": 2.86, "asymmetry": 0.07, "isotope": "2H", "quadrupole_coupling_size_MHz": 0.197, "highest_NQR_line_MHz": 0.152}, "H21": {"Vzz_1e21_V_per_m2": 2.72, "asymmetry": 0.09, "isotope": "2H", "quadrupole_coupling_size_MHz": 0.188, "highest_NQR_line_MHz": 0.145}, "H22": {"Vzz_1e21_V_per_m2": 2.68, "asymmetry": 0.0, "isotope": "2H", "quadrupole_coupling_size_MHz": 0.185, "highest_NQR_line_MHz": 0.139}, "H23": {"Vzz_1e21_V_per_m2": 2.86, "asymmetry": 0.06, "isotope": "2H", "quadrupole_coupling_size_MHz": 0.198, "highest_NQR_line_MHz": 0.151}, "H24": {"Vzz_1e21_V_per_m2": 2.8, "asymmetry": 0.01, "isotope": "2H", "quadrupole_coupling_size_MHz": 0.193, "highest_NQR_line_MHz": 0.145}, "H25": {"Vzz_1e21_V_per_m2": 2.82, "asymmetry": 0.03, "isotope": "2H", "quadrupole_coupling_size_MHz": 0.195, "highest_NQR_line_MHz": 0.148}, "H26": {"Vzz_1e21_V_per_m2": 2.88, "asymmetry": 0.03, "isotope": "2H", "quadrupole_coupling_size_MHz": 0.199, "highest_NQR_line_MHz": 0.151}, "H27": {"Vzz_1e21_V_per_m2": 2.84, "asymmetry": 0.07, "isotope": "2H", "quadrupole_coupling_size_MHz": 0.196, "highest_NQR_line_MHz": 0.151}, "H28": {"Vzz_1e21_V_per_m2": 2.79, "asymmetry": 0.04, "isotope": "2H", "quadrupole_coupling_size_MHz": 0.193, "highest_NQR_line_MHz": 0.146}, "H29": {"Vzz_1e21_V_per_m2": 2.76, "asymmetry": 0.04, "isotope": "2H", "quadrupole_coupling_size_MHz": 0.191, "highest_NQR_line_MHz": 0.145}, "H30": {"Vzz_1e21_V_per_m2": 2.9, "asymmetry": 0.06, "isotope": "2H", "quadrupole_coupling_size_MHz": 0.201, "highest_NQR_line_MHz": 0.153}, "H31": {"Vzz_1e21_V_per_m2": 2.83, "asymmetry": 0.02, "isotope": "2H", "quadrupole_coupling_size_MHz": 0.195, "highest_NQR_line_MHz": 0.147}, "H32": {"Vzz_1e21_V_per_m2": 2.79, "asymmetry": 0.03, "isotope": "2H", "quadrupole_coupling_size_MHz": 0.193, "highest_NQR_line_MHz": 0.146}, "H33": {"Vzz_1e21_V_per_m2": 2.66, "asymmetry": 0.04, "isotope": "2H", "quadrupole_coupling_size_MHz": 0.184, "highest_NQR_line_MHz": 0.14}, "H34": {"Vzz_1e21_V_per_m2": 3.25, "asymmetry": 0.21, "isotope": "2H", "quadrupole_coupling_size_MHz": 0.225, "highest_NQR_line_MHz": 0.18}, "H35": {"Vzz_1e21_V_per_m2": 2.81, "asymmetry": 0.03, "isotope": "2H", "quadrupole_coupling_size_MHz": 0.194, "highest_NQR_line_MHz": 0.147}, "H36": {"Vzz_1e21_V_per_m2": 2.56, "asymmetry": 0.07, "isotope": "2H", "quadrupole_coupling_size_MHz": 0.177, "highest_NQR_line_MHz": 0.136}, "H37": {"Vzz_1e21_V_per_m2": 2.9, "asymmetry": 0.05, "isotope": "2H", "quadrupole_coupling_size_MHz": 0.201, "highest_NQR_line_MHz": 0.153}, "H38": {"Vzz_1e21_V_per_m2": 2.87, "asymmetry": 0.06, "isotope": "2H", "quadrupole_coupling_size_MHz": 0.198, "highest_NQR_line_MHz": 0.152}, "H39": {"Vzz_1e21_V_per_m2": 2.71, "asymmetry": 0.06, "isotope": "2H", "quadrupole_coupling_size_MHz": 0.187, "highest_NQR_line_MHz": 0.143}, "O1": {"Vzz_1e21_V_per_m2": -13.0, "asymmetry": 0.5, "isotope": "17O", "quadrupole_coupling_size_MHz": 8.03, "highest_NQR_line_MHz": 2.31}, "O2": {"Vzz_1e21_V_per_m2": 15.4, "asymmetry": 0.37, "isotope": "17O", "quadrupole_coupling_size_MHz": 9.54, "highest_NQR_line_MHz": 2.79}, "O3": {"Vzz_1e21_V_per_m2": -14.5, "asymmetry": 0.36, "isotope": "17O", "quadrupole_coupling_size_MHz": 8.97, "highest_NQR_line_MHz": 2.63}, "O4": {"Vzz_1e21_V_per_m2": -14.3, "asymmetry": 0.24, "isotope": "17O", "quadrupole_coupling_size_MHz": 8.82, "highest_NQR_line_MHz": 2.62}, "O5": {"Vzz_1e21_V_per_m2": -14.7, "asymmetry": 0.02, "isotope": "17O", "quadrupole_coupling_size_MHz": 9.13, "highest_NQR_line_MHz": 2.74}, "O6": {"Vzz_1e21_V_per_m2": -18.7, "asymmetry": 0.91, "isotope": "17O", "quadrupole_coupling_size_MHz": 11.6, "highest_NQR_line_MHz": 3.1}, "O7": {"Vzz_1e21_V_per_m2": 16.4, "asymmetry": 0.63, "isotope": "17O", "quadrupole_coupling_size_MHz": 10.1, "highest_NQR_line_MHz": 2.85}, "N1": {"Vzz_1e21_V_per_m2": -10.1, "asymmetry": 0.13, "Vzz_axis": "at 89° to its shortest bond (to C)", "isotope": "14N", "quadrupole_coupling_size_MHz": 4.97, "highest_NQR_line_MHz": 3.89}, "N2": {"Vzz_1e21_V_per_m2": -7.71, "asymmetry": 0.31, "Vzz_axis": "at 86° to the line to its nearest atom, an H", "isotope": "14N", "quadrupole_coupling_size_MHz": 3.81, "highest_NQR_line_MHz": 3.16}, "N3": {"Vzz_1e21_V_per_m2": -8.87, "asymmetry": 0.31, "Vzz_axis": "at 82° to the line to its nearest atom, an H", "isotope": "14N", "quadrupole_coupling_size_MHz": 4.38, "highest_NQR_line_MHz": 3.63}}}, "ground_state": {"method": "r²SCAN+rVV10", "program": "dft", "energy_above_hull_meV_per_atom": 157, "magnetic_order": "none"}, "notes_on_the_results": {"notes": ["By Löwdin's projections, N1's p orbital along the axis of Vzz holds 1.61 electrons, and the two across it 1.16 each on average; N2's p orbital along the axis of Vzz holds 1.62 electrons, and the two across it 1.24 each on average; N3's p orbital along the axis of Vzz holds 1.65 electrons, and the two across it 1.23 each on average. These counts move charge from anions to cations, so they compare only between sites with like neighbours, and to about 0.03 electron. In our tests such counts followed large changes of a gradient, but not always those of about 10%.", "Where the asymmetry is near 1, Vzz's sign and axis say little.", "The remaining notes are on the crystal's structure and ground state.", "Its volume ends 6% smaller than in the measured structure from which it began. The calculation leaves out thermal and zero-point expansion."]}, "run_times": {"this_property": ["r²SCAN+rVV10 single point with electric field gradients (79 atoms, 72 k-points): 90 s on 16 vCPUs (Intel Xeon).", "r²SCAN+rVV10 single point (79 atoms, 72 k-points): 87 s on 16 vCPUs (Intel Xeon).", "Together these used 47 vCPU-minutes."]}}